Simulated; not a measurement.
{"formula": "Pd4Pt", "space_group": "R-3m", "property": "magnetic ground state among collinear orders", "method": {"name": "r²SCAN", "program": "dft", "known_error": "On metals with no moment on V to Ni or in an f shell in our tests, it told rightly whether a magnet has a net moment or is an antiferromagnet in 4 of 7, gave moments to 7 of 18 that have no magnetic order, and made weak magnets' moments several times too large. Its competing phases and elements may have used any of our builds. Put on one zero, their energies agreed within 0.13 meV per atom in nine of ten, but about one magnetic run in fifty ended in another state."}, "notes": ["The moments are spins alone, and a site's is that within a sphere whose radius is about 0.4 of its atom's shortest bond.", "A label such as Pd1 counts that element's sites, in the structure's order.", "The values with spin–orbit coupling rest on a further run, with no atom moved and the spins started along c. All the others leave it out."], "caution": "Some of these results are doubtful; see the notes after them.", "values": {"magnetic_order": "ferromagnetic", "kind_of_order_is_decided_in_this_method": true, "net_moment_μB_per_formula_unit": 2.05, "magnetisation_T": 0.32, "site_moments_μB": {"Pd1": 0.43, "Pd2": 0.45, "Pt": 0.39}, "spin_polarisation_at_fermi_level_percent": -59, "with_spin_orbit": {"sizes_of_spin_moments_μB": {"Pd": 0.41, "Pt": 0.34}, "net_spin_moment_μB_per_formula_unit": 1.91}, "without_it_on_the_same_k_points": {"sizes_of_spin_moments_μB": {"Pd": 0.46, "Pt": 0.41}, "net_spin_moment_μB_per_formula_unit": 2.18}, "list_of_orders": [{"order": "parallel spins", "energy_meV_per_magnetic_atom": 0}, {"order": "no moments", "energy_meV_per_magnetic_atom": 4.5}, {"order": "spins opposed in 1/3 of the Pd1–Pd1 pairs at 2.77 Å (0.3 μB on Pd)", "energy_meV_per_magnetic_atom": 8.2}]}, "structure": {"cell": {"a": 2.764, "c": 34.023}, "sites": [["Pd", "6c", 0, 0, 0.1999], ["Pd", "6c", 0, 0, 0.4005], ["Pt", "3a", 0, 0, 0]], "relaxed_in": "r²SCAN", "starting_structure": "a calculated one from the Alexandria database"}, "ground_state": {"method": "r²SCAN", "program": "dft", "energy_above_hull_meV_per_atom": 7}, "notes_on_the_results": {"notes": ["By their coarse meshes of k-points, the list's energies can be several meV off.", "The polarisation is averaged over about 0.1 eV, and is negative since it favours the minority spin.", "DFT often gives a metal weak moments that the real one lacks, so this one's may not be real.", "This is the lowest state found from 24 collinear starts. The list's distances and energies, per Pd or Pt atom, are from rougher runs with fewer k-points, on the structure relaxed from parallel spins. With the two compared states relaxed and with the full k-points, the best other state lies 8.8 meV per Pd or Pt atom higher."]}}